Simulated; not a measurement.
{"formula": "BiPO4", "space_group": "P2_1/c", "property": "Raman spectrum", "method": {"name": "harmonic modes at Γ, from force constants, Born charges and Raman tensors by perturbation theory in r²SCAN, with Placzek's formula for a powder's areas at 532 nm and 300 K, off resonance", "program": "The DFT code, with our own scripts for the modes, their symmetries and their areas", "known_error": "In our tests on 40 insulators, half of 110 measured Raman lines were met within 1.4%, and nine in ten within 7%; the line of largest area was the one that is measured strongest in 8 of 10 crystals (whose spectra we took from memory), and no efficiency was set against a measured one."}, "notes": ["Strongest means of largest area. Widths aren't calculated, and a narrow line may stand taller.", "Only a few kinds of bond are examined in naming a mode's motion, so it may also stretch others.", "The vibrations are calculated without spin–orbit coupling, which can shift them with such heavy atoms.", "The remaining notes are on the crystal's structure and ground state.", "With spin–orbit coupling a gap in r²SCAN is usually too narrow, so it needn't be nearer the real one than the gap without."], "values": {"lines_allowed_by_symmetry": 36, "strongest_line_cm-1": 98, "strongest_line_percent_of_area": 20, "strongest_line_efficiency_1e-9_per_cm_per_sr": 140, "total_efficiency_1e-9_per_cm_per_sr": 690, "lines": [{"frequency_cm-1": 52, "symmetry": "Ag", "area_percent_of_strongest": 23, "kinetic_energy_and_motion": "Bi 98%"}, {"frequency_cm-1": 63, "symmetry": "Ag", "area_percent_of_strongest": 39, "kinetic_energy_and_motion": "Bi 98%"}, {"frequency_cm-1": 73, "symmetry": "Bg", "area_percent_of_strongest": "<1", "kinetic_energy_and_motion": "Bi 97%"}, {"frequency_cm-1": 89, "symmetry": "Bg", "area_percent_of_strongest": 16, "kinetic_energy_and_motion": "Bi 82%, O 16%"}, {"frequency_cm-1": 98, "symmetry": "Ag", "area_percent_of_strongest": 100, "kinetic_energy_and_motion": "Bi 87%"}, {"frequency_cm-1": 102, "symmetry": "Bg", "area_percent_of_strongest": 10, "kinetic_energy_and_motion": "Bi 88%"}, {"frequency_cm-1": 130, "symmetry": "Ag", "area_percent_of_strongest": 21, "kinetic_energy_and_motion": "O 70%, P 24%; shifts PO₄ groups"}, {"frequency_cm-1": 136, "symmetry": "Bg", "area_percent_of_strongest": 7, "kinetic_energy_and_motion": "O 73%, Bi 24%; turns PO₄ groups"}, {"frequency_cm-1": 167, "symmetry": "Ag", "area_percent_of_strongest": 45, "kinetic_energy_and_motion": "O 67%, P 29%; shifts PO₄ groups"}, {"frequency_cm-1": 174, "symmetry": "Bg", "area_percent_of_strongest": 9, "kinetic_energy_and_motion": "O 87%; turns PO₄ groups"}, {"frequency_cm-1": 177, "symmetry": "Ag", "area_percent_of_strongest": 14, "kinetic_energy_and_motion": "O 91%; turns PO₄ groups"}, {"frequency_cm-1": 178, "symmetry": "Ag", "area_percent_of_strongest": 7, "kinetic_energy_and_motion": "O 85%; stretches Bi–O"}, {"frequency_cm-1": 186, "symmetry": "Bg", "area_percent_of_strongest": 5, "kinetic_energy_and_motion": "O 86%; stretches Bi–O"}, {"frequency_cm-1": 206, "symmetry": "Bg", "area_percent_of_strongest": 3, "kinetic_energy_and_motion": "O 70%, P 27%; shifts PO₄ groups"}, {"frequency_cm-1": 225, "symmetry": "Bg", "area_percent_of_strongest": 2, "kinetic_energy_and_motion": "O 72%, P 28%; shifts PO₄ groups"}, {"frequency_cm-1": 237, "symmetry": "Ag", "area_percent_of_strongest": 6, "kinetic_energy_and_motion": "O 86%; turns PO₄ groups"}, {"frequency_cm-1": 274, "symmetry": "Bg", "area_percent_of_strongest": 5, "kinetic_energy_and_motion": "O 87%; turns PO₄ groups"}, {"frequency_cm-1": 282, "symmetry": "Ag", "area_percent_of_strongest": 12, "kinetic_energy_and_motion": "O 98%; turns PO₄ groups"}, {"frequency_cm-1": 384, "symmetry": "Bg", "area_percent_of_strongest": 6, "kinetic_energy_and_motion": "O 100%; bends PO₄ groups"}, {"frequency_cm-1": 401, "symmetry": "Ag", "area_percent_of_strongest": 23, "kinetic_energy_and_motion": "O 99%; bends PO₄ groups"}, {"frequency_cm-1": 455, "symmetry": "Ag", "area_percent_of_strongest": 5, "kinetic_energy_and_motion": "O 95%; bends PO₄ groups"}, {"frequency_cm-1": 487, "symmetry": "Bg", "area_percent_of_strongest": "<1", "kinetic_energy_and_motion": "O 95%; bends PO₄ groups"}, {"frequency_cm-1": 519, "symmetry": "Ag", "area_percent_of_strongest": 2, "kinetic_energy_and_motion": "O 77%, P 23%; bends PO₄ groups"}, {"frequency_cm-1": 550, "symmetry": "Ag", "area_percent_of_strongest": 9, "kinetic_energy_and_motion": "O 73%, P 27%; bends PO₄ groups"}, {"frequency_cm-1": 552, "symmetry": "Bg", "area_percent_of_strongest": "<1", "kinetic_energy_and_motion": "O 80%, P 20%; bends PO₄ groups"}, {"frequency_cm-1": 565, "symmetry": "Bg", "area_percent_of_strongest": "<1", "kinetic_energy_and_motion": "O 79%, P 20%; bends PO₄ groups"}, {"frequency_cm-1": 591, "symmetry": "Ag", "area_percent_of_strongest": 2, "kinetic_energy_and_motion": "O 70%, P 29%; bends PO₄ groups"}, {"frequency_cm-1": 596, "symmetry": "Bg", "area_percent_of_strongest": 2, "kinetic_energy_and_motion": "O 73%, P 26%; bends PO₄ groups"}, {"frequency_cm-1": 931, "symmetry": "Ag", "area_percent_of_strongest": 3, "kinetic_energy_and_motion": "O 73%, P 27%; stretches P–O antisymmetrically"}, {"frequency_cm-1": 947, "symmetry": "Bg", "area_percent_of_strongest": 1, "kinetic_energy_and_motion": "O 95%; stretches P–O"}, {"frequency_cm-1": 968, "symmetry": "Ag", "area_percent_of_strongest": 48, "kinetic_energy_and_motion": "O 91%; stretches P–O"}, {"frequency_cm-1": 986, "symmetry": "Ag", "area_percent_of_strongest": 11, "kinetic_energy_and_motion": "O 58%, P 42%; stretches P–O antisymmetrically"}, {"frequency_cm-1": 988, "symmetry": "Bg", "area_percent_of_strongest": 1, "kinetic_energy_and_motion": "O 63%, P 37%; stretches P–O antisymmetrically"}, {"frequency_cm-1": 1017, "symmetry": "Bg", "area_percent_of_strongest": "<1", "kinetic_energy_and_motion": "O 57%, P 43%; stretches P–O antisymmetrically"}, {"frequency_cm-1": 1044, "symmetry": "Ag", "area_percent_of_strongest": 52, "kinetic_energy_and_motion": "O 56%, P 44%; stretches P–O antisymmetrically"}, {"frequency_cm-1": 1048, "symmetry": "Bg", "area_percent_of_strongest": 25, "kinetic_energy_and_motion": "O 55%, P 45%; stretches P–O antisymmetrically"}], "optical_modes_by_where_symmetry_allows_them": {"Raman": "18Ag + 18Bg", "infrared": "17Au + 16Bu"}, "mean_electronic_permittivity": 4.18}, "structure": {"cell": {"a": 6.486, "b": 6.966, "c": 8.172, "beta": 126.43}, "sites": [["Bi", "4e", 0.1979, 0.1429, 0.2858], ["P", "4e", 0.315, 0.6623, 0.2018], ["O", "4e", 0.1418, 0.6577, 0.6233], ["O", "4e", 0.1814, 0.5067, 0.2393], ["O", "4e", 0.3542, 0.6014, 0.0376], ["O", "4e", 0.4072, 0.2042, 0.1155]], "relaxed_in": "r²SCAN", "starting_structure": "a calculated one from the Materials Project"}, "ground_state": {"method": "r²SCAN", "program": "dft", "energy_above_hull_meV_per_atom": 0, "magnetic_order": "none"}, "notes_on_the_results": {"notes": ["In the vibration at 98 cm⁻¹, with the largest move of an atom taken as 0.1 Å, the first-order changes of length include −0.08 to +0.09 Å for Bi–O (2.37 to 2.70 Å long, and changing most at 2.37).", "For the three strongest lines, the sites with at least 15% of the kinetic energy are: Bi (87%) in the Ag line at 98 cm⁻¹; P (44%), O2 (37%) and O4 (17%) in the Ag line at 1044 cm⁻¹; O4 (40%), O1 (29%) and O2 (20%) in the Ag line at 968 cm⁻¹. An element's sites are numbered in the structure's order.", "A separate calculation of its harmonic spectrum, by frozen waves, found no imaginary mode at its own wavevectors.", "The remaining notes are on the crystal's structure and ground state.", "Without spin–orbit coupling, a wide gap in r²SCAN of an oxide of Bi is typically within about 10% of the measured edge of absorption."]}, "run_times": {"this_property": ["r²SCAN DFPT Γ-point phonons, permittivity and Born charges with their ground state (24 atoms, 36 k-points, further k-points of its own for the field's response): 58 s on 16 vCPUs (AMD EPYC).", "r²SCAN DFPT Raman tensors and χ⁽²⁾ with their ground state (24 atoms, 18 k-points, 36-point k-mesh for the density and further k-points of its own for the field's response): 94 s on 16 vCPUs (Intel Xeon).", "Together these used 41 vCPU-minutes."]}}